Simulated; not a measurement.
{"what": "the Hf 4f and O 1s XPS lines at a defect", "defect": "a regular Hf atom, as a place where a carrier may trap itself", "place": "1.7 Å into the amorphous HfO₂ from interface 1, amorphous HfO₂ under amorphous SiO₂", "stack": "amorphous HfO₂ on amorphous SiO₂", "model": "The clean cell has 225 atoms and is 11.0 × 11.0 Å in the plane. It repeats 12 Å of amorphous HfO₂ and 12 Å of amorphous SiO₂, with no vacuum. The periodic stack has 12 Å of amorphous HfO₂ and 12 Å of amorphous SiO₂, with two abrupt interfaces and no hydrogen. Both glasses were melted and quenched together, with walls to keep their cations from mixing, on the learned potential NEP89, and then annealed on the learned potential PET-MAD, while a restraint kept the layers from polarising along the normal. This one was chosen from 12 that r²SCAN relaxed, by their energies, gaps, built-in fields and odd coordinations. r²SCAN aged it by keeping whichever of 441 local disturbances lowered it, and relaxed its atoms and its period at a fixed area. It is one model of many possible local structures.", "method": "XPS binding energies by ΔSCF in VASP 6.6.1, with plane waves to 420 eV and PAW potentials, in the screened hybrid HSE06, the meta-GGA r²SCAN and the GGA PBEsol, each self-consistent. A binding energy is the total energy with one core electron taken from one atom, less the ground state's, with the atoms held. The valence electrons relax about the hole. The hole is spherical and has no spin, and the other core electrons are frozen, so there are no multiplets, spin–orbit splittings, satellites or widths. The structures were relaxed beforehand in our DFT code's HSE06. The runs have the one k-point (¼, ¼, ¼). The electron leaves the cell, and the hole's periodic images are removed by this study's own solution of Komsa and Pasquarello's model, with the layers' calculated optical permittivities. That leaves a lone hole at its nearest interface, with the thick layer on each side going on for ever, and with any layer of under 8.5 Å between them as it is. No layer has free carriers. The defect has the lowest form that a search found near its site, from starts that were built by rule or proposed by learned potentials. It's named as it was built, and its bonds show what it became. Only a few of the added and near atoms have a hole. Most near ones were picked for a bond to an added atom or for the largest change of their potential in our DFT code, so they aren't typical. Each charge has the spin that a search for lower electronic states found in our DFT code, and keeps it with the hole. Of the charges that stayed at the defect, those given are up to three that HSE06 has lowest as the Fermi level crosses the gap of amorphous HfO₂, with the one at its top, and the neutral one of a bare O vacancy. None under −4 was tried, and those over +4 only for some impurities and added protons. The defect's own images are removed by that model too, with static permittivities, and its cell is lined up with the clean stack at the far atoms. The PAW files are Hf_sv_GW, O and Si_GW. VASP's warning from BRMIX comes once, as a charged cell's run starts from neutral atoms' densities, and is harmless there. Where mixing didn't settle, a run went on by direct minimisation, and any error from FEXCP is that first try's.", "known_errors": "Against measurements, this study's HSE06 values (r²SCAN's at metals) were off on average by 0.32 eV (28.4%) in 55 shifts of atoms at interfaces or defects (with the right sign in 50 of the 51 of 0.3 eV or more), 0.33 eV (12.1%) in 16 shifts between layers (with the right sign in 16 of the 16 of 0.3 eV or more) and 0.42 eV (42% of a typical shift of 1 eV) in 38 lines counted from another element's or from a metal's Fermi level. Our marks are 25% with nine right signs in ten for each of the first two groups, and 0.5 eV for the third. By those, the first misses. Without GeO₂'s values, whose miss led us to change Ge's PAW file, the first group was 0.29 eV (26.6%) off, and the first misses. 49 more measured values have no calculated one. A measured peak's assignment to a bonding is itself often inferred, and some were measured on another shell, as Ga's and Ge's 3d. Of the shifts in the first two groups, O's 12 were 0.50 eV (32.1%) off. As a test of the frozen core, HSE06's shifts between gas molecules were set against all-electron ΔSCF in PySCF: Hf 4f was, on average over 3 shifts, 0.29 eV (21%) too large; O 1s was, on average over 15 shifts, 0.02 eV (1%) off. In r²SCAN, a cell of twice the area moved six shifts in three clean stacks by up to 0.04 eV (4% of a shift of 1 eV), and a 4 × 4 mesh of k-points by up to 0.01. A shift between two layers includes this model's interface dipole. Its error can only be judged from the band offsets, which have the functional's own error too. In our DFT code's HSE06 its barrier for holes from amorphous HfO₂ into amorphous SiO₂, as a mean over its interfaces, is 0.37 eV (36%) under the median of 2 laboratories' measurements. Over this study's defects the size checks average 0.02, 0.03 and 0.07 eV at charges 0, ±1 and ±2 (about 9, 3 and 6% of the initial-state changes), though far-reaching forms have none. At ±3 and ±4, where few have one, the correction for the defect's images averages 0.4 eV (25%). No higher charge has one, so those are the least sure. ", "notes": ["With the defect in charge −1, 4 bonds beyond the defect's own atoms have formed or broken, so the changes include a rearrangement of the stack.", "With the defect in charge −2, 12 bonds beyond the defect's own atoms have formed or broken, so the changes include a rearrangement of the stack.", "An unpaired electron splits the lines of the atoms that it lies on, and the values are of the mean."], "conventions": "A shift is positive where the binding energy is higher, and counts from a layer's mean line in the clean stack: Hf 4f and O 1s from that of the amorphous HfO₂. A mean line is that of the layer's regular inner atoms, with their mean initial state and the mean screening of up to three of them. A shift's initial-state part is that of the core's Kohn–Sham level in the ground state, and its final-state part is the rest, which comes from how the hole is screened. Each binding energy is calculated as a difference from the same line in a gas, and put on an absolute scale by the measured O 1s at 539.9 eV in H₂O (as given in Huang, J. Chem. Theory Comput., 20, 7990, 2024). A shift uses no measured value. The valence edge of amorphous HfO₂ is its bulk's, at the layer's middle in the clean stack, in each functional's own bands, and a crystal's includes spin–orbit coupling. Its distance from this cell's last filled level is our DFT code's, with r²SCAN's for PBEsol. A measurement from the Fermi level is higher by that level's height over the edge. An IAO charge is an atom's charge in our DFT code's intrinsic atomic orbitals, in HSE06, without the hole. Atoms keep their numbers in the clean stack. A depth counts from the plane that divides two layers, which an interface's own atoms can lie on either side of. Interface 1 is amorphous HfO₂ under amorphous SiO₂. Interface 2 is amorphous HfO₂ over amorphous SiO₂. Added atoms follow the last. A change is an atom's binding energy with the defect, less its own in the clean stack. Places in Å count from the defect's centre, with z across the layers. A size check is what a cell of twice the area, relaxed again, would add to a line's initial-state part, going by the potential at that atom in our DFT code's HSE06. The values don't include it.", "mean_lines_of_the_clean_stack": [{"line": "Hf 4f", "layer": "amorphous HfO₂", "inner_atoms": 22, "of_which_a_hole_counts_in_the_mean": 3, "shift_eV": "the zero", "Hf 4f binding energy from the valence edge of amorphous HfO₂, less that of gaseous HfF₄ from the vacuum, eV": {"HSE06": -11.5, "r²SCAN": -10.71, "PBEsol": -10.43}, "standard_deviation_of_their_initial_state_shifts_in_PBEsol_eV": 0.26, "slope_of_the_layer's_initial_state_shifts_along_z_in_PBEsol_eV_per_nm": -0.24, "part of the line that is screening by the other layers, in the continuum model, eV": 0.05}, {"line": "O 1s", "layer": "amorphous HfO₂", "inner_atoms": 38, "of_which_a_hole_counts_in_the_mean": 3, "shift_eV": "the zero", "O 1s binding energy from the valence edge of amorphous HfO₂, eV": {"HSE06": 527.54, "r²SCAN": 528.27, "PBEsol": 528.68}, "standard_deviation_of_their_initial_state_shifts_in_PBEsol_eV": 0.28, "slope_of_the_layer's_initial_state_shifts_along_z_in_PBEsol_eV_per_nm": -0.24, "part of the line that is screening by the other layers, in the continuum model, eV": 0.06}, {"line": "O 1s", "layer": "amorphous SiO₂", "inner_atoms": 34, "of_which_a_hole_counts_in_the_mean": 3, "shift_eV": {"HSE06": 1.75, "r²SCAN": 1.81, "PBEsol": 1.71}, "O 1s binding energy from the valence edge of amorphous HfO₂, eV": {"HSE06": 529.28, "r²SCAN": 530.08, "PBEsol": 530.39}, "standard_deviation_of_their_initial_state_shifts_in_PBEsol_eV": 0.18, "slope_of_the_layer's_initial_state_shifts_along_z_in_PBEsol_eV_per_nm": -0.17, "part of the line that is screening by the other layers, in the continuum model, eV": -0.1}], "the_same_atoms_in_the_clean_stack": [{"atom": "Hf10", "place": "1.7 Å into the amorphous HfO₂ from interface 1", "bonds_angstrom": {"O179": 1.924, "O177": 2.05, "O215": 2.065, "O91": 2.074, "O195": 2.192, "O220": 2.635}, "iao_charge": 1.6, "Hf 4f shift, eV": {"HSE06": 0.18, "r²SCAN": 0.17, "PBEsol": 0.17}, "parts_of_PBEsol's_shift_eV": {"initial_state": 0.03, "final_state": 0.14}}, {"atom": "O78", "place": "4.2 Å into the amorphous HfO₂ from interface 1", "bonds_angstrom": {"Hf25": 2.01, "Hf3": 2.049, "Hf17": 2.459}, "bond_angles_degrees": [96, 104, 157], "iao_charge": -0.78, "O 1s shift, eV": {"HSE06": -0.51, "r²SCAN": -0.48, "PBEsol": -0.49}, "parts_of_PBEsol's_shift_eV": {"initial_state": -0.32, "final_state": -0.17}}], "with_the_defect": [{"charge": "−1", "net_spin_moment_mu_B": 1, "hirshfeld_spins_in_dft's_HSE06": {"Hf10": 0.42, "Hf33": 0.28}, "Fermi levels at which our DFT code's HSE06 has it lowest of the charges that stayed at the defect, in eV over the valence edge of amorphous HfO₂ where that layer comes nearest, in a gap of 5.55 eV": [5.12, 5.48], "place": "2.0 Å into the amorphous HfO₂ from interface 1", "new_bonds_angstrom": {"Hf36–O88": 2.49, "Hf36–O179": 2.11}, "broken_bonds_angstrom": {"Hf36–O114": 3.36, "Hf36–O162": 3.33}, "atoms_with_a_hole": [{"atom": "Hf10", "which": "0.0 Å from the defect's centre", "place": "2.0 Å into the amorphous HfO₂ from interface 1", "bonds_angstrom": {"O91": 2.06, "O177": 2.098, "O215": 2.12, "O195": 2.174, "O179": 2.228, "O220": 2.289}, "iao_charge": 1.38, "Hf 4f shift, eV": {"HSE06": -1.08, "r²SCAN": -0.95, "PBEsol": -0.73}, "parts_of_PBEsol's_shift_eV": {"initial_state": -0.37, "final_state": -0.36}, "change_eV": {"HSE06": -1.26, "r²SCAN": -1.12, "PBEsol": -0.9}, "parts_of_PBEsol's_change_eV": {"initial_state": -0.39, "final_state": -0.51}, "size_check_eV": 0.04}, {"atom": "O78", "which": "3.8 Å from the defect's centre", "place": "4.3 Å into the amorphous HfO₂ from interface 1", "bonds_angstrom": {"Hf25": 2.017, "Hf3": 2.094, "Hf17": 2.396}, "bond_angles_degrees": [98, 99, 160], "iao_charge": -0.8, "O 1s shift, eV": {"HSE06": -0.74, "r²SCAN": -0.7, "PBEsol": -0.69}, "parts_of_PBEsol's_shift_eV": {"initial_state": -0.5, "final_state": -0.19}, "change_eV": {"HSE06": -0.23, "r²SCAN": -0.22, "PBEsol": -0.2}, "parts_of_PBEsol's_change_eV": {"initial_state": -0.18, "final_state": -0.02}, "size_check_eV": -0.01}], "near_atoms_angstrom": {"Hf10": [0.0, 0.0, 0.0], "O91": [-1.15, 1.7, -0.1], "O177": [1.85, 0.8, 0.59], "O215": [0.48, -1.98, -0.58], "O195": [-2.02, -0.77, -0.19], "O179": [0.24, -0.69, 2.1], "O220": [0.79, 1.24, -1.75], "Hf33": [-1.18, -1.91, -1.96], "Hf36": [2.32, -0.41, 2.18], "Hf20": [-2.88, 1.02, -1.04], "O219": [0.43, -1.14, -3.1], "Hf8": [-0.19, 3.08, -1.34], "Si126": [-0.81, -1.82, 2.74], "O106": [-2.11, -0.05, -2.7], "Hf25": [2.89, 1.65, -1.01], "O210": [2.71, -1.92, 1.05], "O72": [-2.31, -1.31, 2.59], "O78": [3.02, 0.08, -2.27]}, "PBEsol's initial-state changes of the near atoms' lines, with no hole, eV": {"Hf10 4f": -0.39, "O91 1s": -0.08, "O177 1s": -0.41, "O215 1s": -0.32, "O195 1s": -0.22, "O179 1s": 0.59, "O220 1s": 0.12, "Hf33 4f": -0.7, "Hf36 4f": -0.03, "Hf20 4f": -0.26, "O219 1s": -0.17, "Hf8 4f": -0.13, "Si126 2p": 0.05, "O106 1s": -0.26, "Hf25 4f": -0.32, "O210 1s": -0.16, "O72 1s": -0.18}}, {"charge": "−2", "net_spin_moment_mu_B": 0, "Fermi levels at which our DFT code's HSE06 has it lowest of the charges that stayed at the defect, in eV over the valence edge of amorphous HfO₂ where that layer comes nearest, in a gap of 5.55 eV": [5.5, 5.55], "place": "2.0 Å into the amorphous HfO₂ from interface 1", "new_bonds_angstrom": {"Hf9–O100": 2.38, "Hf14–O50": 2.24, "Hf29–O211": 2.62, "Hf36–O88": 2.48, "Hf36–O179": 2.09, "Hf37–O186": 2.55}, "broken_bonds_angstrom": {"Hf7–O211": 2.97, "Hf9–O204": 3.16, "Hf11–O69": 3.02, "Hf20–O50": 3.19, "Hf36–O114": 3.34, "Hf36–O162": 3.37}, "atoms_with_a_hole": [{"atom": "Hf10", "which": "0.0 Å from the defect's centre", "place": "2.0 Å into the amorphous HfO₂ from interface 1", "bonds_angstrom": {"O91": 2.005, "O177": 2.099, "O215": 2.13, "O195": 2.239, "O179": 2.279, "O220": 2.317}, "iao_charge": 1.25, "Hf 4f shift, eV": {"HSE06": -2.06, "r²SCAN": -1.86, "PBEsol": -1.55}, "parts_of_PBEsol's_shift_eV": {"initial_state": -0.96, "final_state": -0.59}, "change_eV": {"HSE06": -2.24, "r²SCAN": -2.04, "PBEsol": -1.72}, "parts_of_PBEsol's_change_eV": {"initial_state": -0.99, "final_state": -0.73}}, {"atom": "O78", "which": "3.8 Å from the defect's centre", "place": "4.2 Å into the amorphous HfO₂ from interface 1", "bonds_angstrom": {"Hf25": 1.998, "Hf3": 2.044, "Hf17": 2.654}, "bond_angles_degrees": [93, 101, 163], "iao_charge": -0.79, "O 1s shift, eV": {"HSE06": -1.26, "r²SCAN": -1.19, "PBEsol": -1.12}, "parts_of_PBEsol's_shift_eV": {"initial_state": -0.92, "final_state": -0.2}, "change_eV": {"HSE06": -0.75, "r²SCAN": -0.7, "PBEsol": -0.64}, "parts_of_PBEsol's_change_eV": {"initial_state": -0.6, "final_state": -0.04}}], "near_atoms_angstrom": {"Hf10": [0.0, 0.0, 0.0], "O91": [-1.11, 1.67, 0.03], "O177": [1.85, 0.81, 0.59], "O215": [0.5, -1.98, -0.59], "O195": [-2.05, -0.91, -0.11], "O179": [0.22, -0.71, 2.15], "O220": [0.84, 1.28, -1.74], "Hf33": [-1.18, -1.87, -1.94], "Hf20": [-2.7, 0.82, -1.14], "Hf36": [2.28, -0.36, 2.19], "Hf8": [-0.3, 3.03, -1.31], "Si126": [-0.85, -1.82, 2.78], "O219": [0.5, -1.29, -3.14], "Hf25": [2.86, 1.61, -1.07], "O210": [2.7, -1.92, 1.14], "O106": [-2.18, -0.16, -2.9], "O78": [3.04, -0.02, -2.2]}, "PBEsol's initial-state changes of the near atoms' lines, with no hole, eV": {"Hf10 4f": -0.99, "O91 1s": -0.44, "O177 1s": -0.63, "O215 1s": -0.5, "O195 1s": -0.33, "O179 1s": 0.34, "O220 1s": -0.16, "Hf33 4f": -0.95, "Hf20 4f": -0.96, "Hf36 4f": -0.23, "Hf8 4f": -0.22, "Si126 2p": -0.12, "O219 1s": -0.32, "Hf25 4f": -0.62, "O210 1s": -0.25, "O106 1s": -0.36, "O78 1s": -0.6}}], "agreement_of_the_functionals_on_the_changes": {"margin": 0.1, "all methods": {"on_each_atom's_sign": {"agree": 4, "disagree": 0}, "on_each_pair's_order": {"agree": 6, "disagree": 0}}, "r²SCAN against HSE06": {"on_each_atom's_sign": {"agree": 4, "disagree": 0}, "on_each_pair's_order": {"agree": 6, "disagree": 0}, "mean_difference": 0.1, "mean_absolute_difference_as_percent_of_the_mean_size": 8.9, "mean_absolute_difference_in_changes_between_atoms_as_percent_of_their_mean_size": 10.1}, "PBEsol against HSE06": {"on_each_atom's_sign": {"agree": 4, "disagree": 0}, "on_each_pair's_order": {"agree": 6, "disagree": 0}, "mean_difference": 0.255, "mean_absolute_difference_as_percent_of_the_mean_size": 22.8, "mean_absolute_difference_in_changes_between_atoms_as_percent_of_their_mean_size": 26.3}}, "median minutes for one hole on 32 CPUs, with each functional starting from the last one's orbitals": {"PBEsol": 5.5, "r²SCAN": 5.6, "HSE06": 37.0}, "run_times": ["single points of the ground state in VASP, in PBEsol, then r²SCAN, then HSE06, 3 runs (225 atoms): 2,423 to 4,847 s each on 32 vCPUs (AMD EPYC).", "single points with a core hole in VASP, in PBEsol, then r²SCAN, then HSE06, 15 runs (225 atoms): 1,773 to 5,924 s each on 32 vCPUs (AMD EPYC, Intel Xeon).", "single points with a core hole in VASP, in PBEsol, then r²SCAN (225 atoms): 871 s on 32 vCPUs (AMD EPYC)."]}